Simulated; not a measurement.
{"formula": "La2Zn3Sn3", "space_group": "Pmmm", "property": "relaxed structure and formation energy", "method": {"name": "r²SCAN", "program": "dft", "known_error": "On alloys and other crystals with few anions or none in our tests, it missed measured formation enthalpies by 0.05 eV per atom and volumes by 1.5% on average. Its competing phases and elements may have used any of our builds. Put on one zero, their energies agreed within 0.13 meV per atom in nine of ten, but about one magnetic run in fifty ended in another state."}, "notes": ["The values with spin–orbit coupling rest on a further run, with no atom moved. All the others leave it out.", "The hull is built from a list of measured and predicted phases of these elements, in the same method. Most of those were relaxed by a learned potential and then loosely by DFT, which in a few left the potential's cell as it was.", "The states at the Fermi level are averaged over about 0.1 eV.", "A label such as Zn1 counts that element's sites, in the structure's order.", "The formation energy is relative to double hcp La, hcp Zn and grey Sn.", "Our list of phases has no other structure of this formula, so none was compared.", "r²SCAN puts grey tin, the reference for Sn, about 0.1 eV per atom too far below white tin, the metal (against the real difference in Mehl et al., arXiv:2010.07168). So a metal's formation energy can be about 0.1 eV too high for each Sn atom, as our fit to measured intermetallics also finds, with a wide scatter. That changes its energy above the hull only where elemental Sn is a competing phase."], "caution": "Some of these results are doubtful; see the notes after them.", "values": {"formation_energy_eV_per_atom": -0.413, "energy_above_hull_meV_per_atom": 183, "cohesive_energy_eV_per_atom": 3.17, "band_gap_eV": 0.0, "states_at_fermi_level_per_eV_per_atom": 0.44, "unenhanced_sommerfeld_coefficient_mJ_per_K2_per_mol_of_atoms": 1.04, "density_g_per_cm3": 7.0, "volume_Å3_per_atom": 24.6, "magnetic_order": "none", "formation_energy_with_spin_orbit_eV_per_atom": -0.414, "band_gap_with_spin_orbit_eV": 0.0, "states_at_fermi_level_with_spin_orbit_per_eV_per_atom": 0.44, "dimensions_of_bonding": 3, "is_polar": false, "nearest_neighbours_Å": {"Zn–Zn": 2.98, "Zn–Sn": 2.99, "Sn–Sn": 3.24, "La–Sn": 3.27}, "neighbours": {"La": "6 Sn (4 at 3.27 and 2 at 3.28 Å) and 6 Zn (4 at 3.27 and 2 at 3.29 Å) [cuboctahedron]", "Zn1": "4 Zn at 2.98 Å, 4 Sn at 3.24 Å and 4 La at 3.29 Å [cuboctahedron]", "Zn2": "2 Zn at 2.98 Å, 2 Sn at 2.99 Å and 4 La at 3.27 Å", "Sn1": "8 Zn (4 at 2.99 and 4 at 3.24 Å) and 4 La at 3.27 Å [cuboctahedron]", "Sn2": "4 Sn at 3.24 Å and 4 La at 3.27 Å", "Sn3": "4 Sn at 3.24 Å and 4 La at 3.28 Å"}, "lowest_mixture_of_other_formulas": [{"formula": "LaZnSn", "space_group": "P6_3/mmc", "share_of_atoms": 0.528, "formation_energy_eV_per_atom": -0.77, "structure_is_from": "the Materials Project"}, {"formula": "La2Zn3Sn6", "space_group": "Cmcm", "share_of_atoms": 0.365, "formation_energy_eV_per_atom": -0.445, "structure_is_by_analogy": true}, {"formula": "LaZn13", "space_group": "Fm-3c", "share_of_atoms": 0.107, "formation_energy_eV_per_atom": -0.249, "structure_is_from": "the Materials Project"}], "energy_above_that_mixture_meV_per_atom": 183}, "structure": {"cell": {"a": 4.558, "b": 4.608, "c": 9.369}, "sites": [["La", "2q", 0, 0, 0.2501], ["Zn", "1e", 0, 0.5, 0], ["Zn", "2t", 0.5, 0.5, 0.2042], ["Sn", "1b", 0.5, 0, 0], ["Sn", "1d", 0.5, 0, 0.5], ["Sn", "1g", 0, 0.5, 0.5]], "relaxed_in": "r²SCAN", "before_relaxation": {"source": "a guess, made by putting other elements into a known structure and scaling its cell", "space_group": "Pmmm", "cell": {"a": 4.55, "b": 4.652, "c": 8.938}, "sites": [["La", "2q", 0, 0, 0.2523], ["Zn", "1e", 0, 0.5, 0], ["Zn", "2t", 0.5, 0.5, 0.2494], ["Sn", "1b", 0.5, 0, 0], ["Sn", "1d", 0.5, 0, 0.5], ["Sn", "1g", 0, 0.5, 0.5]]}}, "notes_on_the_results": {"notes": ["DFT reaches this structure both by itself and after a learned potential has taken the relaxation's first steps. No distortion of lower symmetry was looked for, except any that an order of spins or orbitals brings, so the crystal may be unstable against one.", "The crystal's relaxation moved far from the starting structure.", "No lower state came from starting with parallel or opposed spins."]}, "run_times": {"relaxation_and_ground_state": ["The learned potential PET-MAD, first guess at the structure, which DFT may not use (8 atoms): 12 s on 4 vCPUs (AMD EPYC).", "r²SCAN single point, 10 runs (8 atoms): from 9 s (216 k-points, light settings) to 31 s (180 k-points, spin-polarised, light settings) on 4 vCPUs (AMD EPYC), summing to 2.5 min.", "r²SCAN single point, 4 runs (16 atoms, spin-polarised, light settings): from 9 s to 12 s (both of those: 108 k-points) on 16 vCPUs (AMD EPYC), summing to 41 s.", "r²SCAN relaxation, 3 runs (8 atoms): from 7 s (196 k-points, 2 steps) to 15 s (448 k-points, 3 steps) on 16 vCPUs (AMD EPYC), summing to 37 s.", "r²SCAN relaxation (8 atoms, 72 k-points, 7 steps): 20 s on 4 vCPUs (AMD EPYC).", "r²SCAN single point with band energies (8 atoms, 216 k-points, bands at 203 k-points): 16 s on 16 vCPUs (AMD EPYC).", "r²SCAN single point with density of states (8 atoms, 147 k-points, 1,176-point k-mesh for the density of states): 9 s on 16 vCPUs (AMD EPYC).", "r²SCAN+SOC single point with density of states (8 atoms, 147 k-points, 1,176-point k-mesh for the density of states): 37 s on 16 vCPUs (AMD EPYC).", "Together these used 49 vCPU-minutes."]}}